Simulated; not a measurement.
{"material": "amorphous SiO₂/largely crystalline HfO₂ with an oxide layer of 50% Al and 50% Ta, at 10.9×10¹⁴ cations/cm²", "family": "thinner and thicker dipole layers between amorphous silica and largely crystalline hafnia", "design": {"dopant": "Ta", "codopant": "Al", "share": 50, "cations": 12}, "added_cations_1e14_per_cm2": {"Al": 5.44, "Ta": 5.44}, "method": "Learned potentials made this structure. NEP89 quenched the two films, and PET-MAD relaxed them, and then, with every mass set to 25 u, melted the middle of the stack at 5000 K, held it at 3200 K for 4.5 ps, cooled it to 1400 K in 9 ps and then to 100 K, and relaxed it. r²SCAN at 500 eV (PAW, Γ point, dipole correction) then relaxed it for up to 12 steps, towards 0.12 eV/Å. Atoms tagged 0 stayed where the potentials put them, and those tagged 2 moved as one body. The undoped stacks' and crystalline oxides' values were calculated beforehand in the DFT code, with the same PAW files. A threshold shift is the vacuum step of a blank, which is the same stack with a layer of HfO₂, less this stack's. The blank's layer has as many cations as this one. What HSE06 adds to the blank is taken from a blank with eight. No cell was tested for whether bonds still join the silica to the hafnia.", "check_against_measurements": "At this dose the method failed its check. With La, Al and Y, mean shifts from the blank were 0.37 V off, where predicting no shift gives 0.29, though the three came out in the measured order. From the stack with no layer, which wasn't the check's zero, they were 0.20 V off. The measured values were interpolated or scaled from other doses, and the other elements and quantities are unchecked at this one. Measured with Al alone, in other stacks: +40 mV for each 10¹⁴/cm² (Suarez-Segovia et al., IEEE Electron Device Letters), and +0.12 V for 0.56 nm of its oxide (Zheng et al., IEEE Transactions on Electron Devices, 2022). Measured with Ta alone, in other stacks: about +0.1 V from a cap of unknown dose (Sato et al., VLSI Symposium 2008).", "limits": "There is no silicon channel, gate metal or fixed charge, and the layer was put at the interface by hand. The potentials have no explicit long-range electrostatics. PET-MAD's energies favour large dipoles more than r²SCAN's do, so it probably exaggerates differences between layers. The slab's free faces can set its gap. The melt's height is fixed by an assumed volume for each oxide, which the added thickness mostly repeats.", "note": "This is one small glass. Its step scatters from glass to glass by 0.6 to 1.2 V, depending on the layer, so only the mean of many is a prediction. A state's shares are as the DFT code divides it among the atoms, and another division would give other shares.", "zero_of_the_shifts": "The blank only adds HfO₂ to HfO₂, which should shift nothing, yet its vacuum step lies 0.41 ± 0.05 V from that of the stack with no layer, for an unknown cause. So the zero of these shifts is unsure by about that much, and those from the blank were mostly more negative than the measured ones.", "threshold_shift_of_all_cells_V": {"mean": 0.024, "standard_error": 0.073, "cells": 128, "mean_from_the_stack_with_no_layer": 0.434}, "r2SCAN": {"vacuum_step_hafnia_less_silica_eV": -2.977, "slab_gap_eV": 3.413, "highest_filled_state_shares": {"O": 0.96, "Si": 0.04, "Hf": 0.0, "Al": 0.0, "Ta": 0.0}, "lowest_empty_state_shares": {"O": 0.38, "Si": 0.0, "Hf": 0.21, "Al": 0.0, "Ta": 0.41}, "threshold_shift_V": 1.519, "largest_force_left_eV_per_angstrom": 0.076, "dopants": {"Al": {"effective_coordination_number": 3.93, "oxygen_bond_angstrom": 1.775, "share_of_its_oxygens_on_Si": 0.37, "share_of_its_oxygens_on_Hf": 0.21}, "Ta": {"effective_coordination_number": 4.69, "oxygen_bond_angstrom": 1.92, "share_of_its_oxygens_on_Si": 0.07, "share_of_its_oxygens_on_Hf": 0.56}}, "Si_O_Si_bridges": 44, "oxygens_on_one_Si": 8, "O_O_bonds": 0}, "structure_from_the_learned_potentials": {"cell_angstrom": [10.5, 10.5, 30.0], "elements": "O O O O O O O O O Si O O Si Si O Si Si Si O O O O O O O Si O O O O O Si O O O O O O O O O O Si Si Si O Si O O O Si O O O Si Si O O Si Si Si O Si O Si Si O O Si O Si Si O Hf O O O O O O O Hf Hf O O O Hf Hf O Hf O O O Hf Hf O Hf O O O Hf O O O O O O Hf O O O O Hf O O Hf O Hf Hf O O O O Hf O Hf O O O O O Hf O Hf Hf O Hf Hf O Hf O Hf O O Al O O Ta O O O Ta O O O O Al O O Ta Al Ta O O O Ta O O O Al O Al O O Ta O O Al O O", "tags": "100100010010101110101101110110001101111000110010000000101110111110110000222121121221112121122211111112121211212221111122122112111222221221222122111111111111111111111111111111111111", "positions_angstrom": [[2.367, 2.613, 9.984], [7.977, 2.748, 6.676], [0.426, 9.484, 7.259], [2.596, 10.078, 12.936], [2.584, 2.646, 5.549], [4.185, 0.449, 6.01], [9.515, 9.741, 5.072], [1.626, 5.778, 9.661], [2.039, 4.202, 7.575], [7.746, 1.691, 7.872], [0.144, 9.816, 12.067], [6.371, 1.012, 7.415], [2.614, 1.159, 9.294], [0.568, 9.525, 5.632], [5.893, 4.22, 12.722], [5.3, 5.099, 9.5], [1.685, 5.915, 11.266], [9.56, 9.828, 8.046], [6.396, 10.167, 10.098], [1.297, 8.131, 5.135], [8.608, 6.101, 9.953], [4.156, 0.692, 9.403], [8.597, 4.931, 5.435], [8.671, 8.151, 11.632], [7.502, 2.062, 9.43], [2.297, 2.909, 11.602], [0.085, 3.268, 6.047], [8.417, 5.628, 12.563], [5.479, 6.336, 10.552], [8.351, 9.051, 7.291], [9.152, 0.88, 7.876], [5.559, 10.349, 6.668], [3.748, 2.666, 12.289], [0.239, 6.539, 11.649], [2.138, 6.81, 7.311], [1.835, 0.108, 10.279], [9.714, 9.352, 9.564], [6.183, 1.822, 11.656], [1.783, 4.409, 11.89], [9.245, 4.48, 8.019], [2.243, 1.184, 7.701], [7.773, 6.522, 7.386], [9.092, 6.557, 11.464], [4.517, 7.428, 11.326], [9.147, 3.828, 6.51], [1.614, 5.299, 5.252], [5.222, 3.141, 11.78], [8.038, 7.598, 5.049], [1.598, 0.23, 5.299], [6.657, 4.666, 8.646], [1.607, 3.85, 6.057], [4.051, 5.562, 8.569], [10.165, 6.702, 6.415], [6.602, 9.758, 5.528], [7.123, 1.02, 10.629], [1.216, 6.734, 5.976], [1.314, 1.771, 12.234], [5.294, 8.04, 12.591], [4.972, 9.788, 9.434], [2.69, 1.112, 6.132], [7.06, 6.621, 15.669], [3.032, 6.762, 11.677], [9.343, 9.545, 11.134], [4.227, 8.627, 10.25], [1.508, 0.17, 11.894], [8.066, 5.465, 8.566], [4.928, 3.756, 10.303], [8.49, 0.421, 11.251], [8.619, 6.443, 6.013], [5.19, 9.317, 7.9], [2.451, 5.576, 8.323], [8.099, 9.102, 5.679], [5.558, 3.932, 23.133], [4.088, 7.433, 24.521], [2.792, 2.186, 24.896], [4.173, 5.782, 21.11], [5.235, 9.182, 24.946], [6.887, 5.556, 21.064], [9.819, 2.607, 20.915], [8.087, 3.934, 22.943], [9.619, 9.651, 17.396], [6.674, 5.682, 23.424], [1.424, 2.186, 23.421], [2.116, 2.198, 21.105], [9.419, 5.652, 21.102], [1.676, 9.203, 21.344], [1.425, 9.184, 23.418], [0.251, 5.816, 19.586], [10.486, 2.182, 24.947], [2.955, 0.222, 20.899], [4.71, 0.683, 19.952], [2.793, 9.187, 24.893], [2.791, 5.689, 24.895], [4.088, 0.433, 24.523], [8.338, 3.888, 20.75], [4.198, 9.091, 21.052], [3.005, 4.126, 20.75], [9.425, 9.128, 20.912], [2.875, 5.895, 16.01], [5.772, 1.895, 14.869], [5.532, 9.169, 19.488], [2.838, 7.434, 22.936], [9.508, 7.382, 19.158], [5.233, 5.682, 24.946], [3.278, 0.799, 15.822], [8.042, 5.686, 24.9], [7.065, 0.244, 19.152], [8.712, 1.033, 17.508], [0.308, 3.935, 23.134], [6.906, 9.227, 21.269], [0.309, 7.435, 23.133], [10.486, 9.184, 24.946], [9.339, 7.434, 24.526], [4.881, 3.372, 20.3], [7.043, 2.126, 21.253], [5.454, 5.891, 19.506], [6.312, 4.667, 18.121], [0.171, 9.121, 19.157], [4.087, 3.932, 24.524], [8.088, 0.434, 22.942], [1.431, 7.455, 19.596], [8.044, 2.186, 24.901], [8.089, 7.433, 22.942], [0.644, 2.027, 19.508], [1.635, 5.598, 21.247], [6.675, 2.185, 23.426], [4.25, 7.503, 19.16], [6.757, 7.513, 19.365], [1.129, 0.041, 15.317], [2.838, 0.435, 22.937], [5.56, 0.435, 23.134], [9.34, 0.433, 24.525], [0.309, 0.434, 23.13], [1.423, 5.686, 23.42], [2.965, 7.465, 20.837], [5.234, 2.183, 24.951], [6.676, 9.184, 23.423], [8.238, 0.288, 20.87], [5.562, 7.433, 23.133], [9.338, 3.934, 24.528], [8.044, 9.187, 24.899], [8.238, 7.403, 20.768], [2.835, 3.935, 22.94], [10.485, 5.685, 24.948], [7.44, 4.496, 13.432], [4.902, 9.59, 17.53], [9.64, 0.598, 19.407], [7.95, 4.452, 17.307], [7.345, 7.791, 14.622], [8.292, 2.824, 16.385], [8.214, 6.299, 16.833], [5.893, 2.094, 19.415], [5.119, 9.594, 14.948], [9.218, 0.629, 15.364], [3.681, 4.888, 18.682], [0.108, 8.01, 15.179], [4.672, 8.391, 16.21], [2.242, 3.11, 16.389], [1.439, 3.942, 19.185], [7.64, 1.386, 14.528], [6.314, 8.89, 13.712], [2.416, 4.677, 17.322], [1.717, 0.296, 19.304], [5.12, 2.061, 17.679], [0.29, 1.783, 17.473], [1.491, 7.38, 16.225], [7.116, 5.049, 15.135], [9.196, 4.588, 18.773], [7.717, 2.681, 18.905], [2.738, 9.995, 14.642], [1.436, 8.614, 17.513], [10.143, 9.664, 15.683], [7.246, 10.39, 13.523], [0.85, 5.846, 17.437], [5.185, 0.787, 16.25], [5.64, 6.988, 16.397], [8.162, 2.857, 13.57], [1.613, 1.461, 16.286], [3.008, 8.383, 15.455], [7.066, 0.434, 16.477]]}, "structure_after_r2SCAN": {"cell_angstrom": [10.5, 10.5, 30.0], "elements": "O O O O O O O O O Si O O Si Si O Si Si Si O O O O O O O Si O O O O O Si O O O O O O O O O O Si Si Si O Si O O O Si O O O Si Si O O Si Si Si O Si O Si Si O O Si O Si Si O Hf O O O O O O O Hf Hf O O O Hf Hf O Hf O O O Hf Hf O Hf O O O Hf O O O O O O Hf O O O O Hf O O Hf O Hf Hf O O O O Hf O Hf O O O O O Hf O Hf Hf O Hf Hf O Hf O Hf O O Al O O Ta O O O Ta O O O O Al O O Ta Al Ta O O O Ta O O O Al O Al O O Ta O O Al O O", "tags": "100100010010101110101101110110001101111000110010000000101110111110110000222121121221112121122211111112121211212221111122122112111222221221222122111111111111111111111111111111111111", "positions_angstrom": [[2.327, 2.585, 9.987], [7.977, 2.748, 6.676], [0.426, 9.484, 7.259], [2.571, 9.992, 12.786], [2.584, 2.646, 5.549], [4.185, 0.449, 6.01], [9.515, 9.741, 5.072], [1.592, 5.738, 9.648], [2.039, 4.202, 7.575], [7.746, 1.691, 7.872], [0.081, 9.8, 12.066], [6.371, 1.012, 7.415], [2.578, 1.139, 9.284], [0.568, 9.525, 5.632], [5.837, 4.203, 12.645], [5.29, 5.057, 9.475], [1.635, 5.869, 11.244], [9.56, 9.828, 8.046], [6.363, 10.132, 10.103], [1.297, 8.131, 5.135], [8.6, 6.098, 9.955], [4.105, 0.643, 9.455], [8.597, 4.931, 5.435], [8.624, 8.136, 11.643], [7.481, 2.046, 9.435], [2.238, 2.875, 11.593], [0.085, 3.268, 6.047], [8.403, 5.607, 12.551], [5.461, 6.264, 10.553], [8.351, 9.051, 7.291], [9.152, 0.88, 7.876], [5.559, 10.349, 6.668], [3.696, 2.661, 12.273], [0.214, 6.534, 11.652], [2.138, 6.81, 7.311], [1.726, 0.095, 10.213], [9.675, 9.332, 9.566], [6.12, 1.784, 11.642], [1.701, 4.37, 11.888], [9.245, 4.48, 8.019], [2.243, 1.184, 7.701], [7.773, 6.522, 7.386], [9.072, 6.552, 11.454], [4.466, 7.344, 11.28], [9.147, 3.828, 6.51], [1.614, 5.299, 5.252], [5.16, 3.107, 11.724], [8.038, 7.598, 5.049], [1.598, 0.23, 5.299], [6.657, 4.666, 8.646], [1.607, 3.85, 6.057], [4.051, 5.562, 8.569], [10.165, 6.702, 6.415], [6.602, 9.758, 5.528], [7.079, 0.995, 10.612], [1.216, 6.734, 5.976], [1.274, 1.724, 12.235], [5.222, 7.898, 12.572], [4.94, 9.752, 9.434], [2.69, 1.112, 6.132], [6.932, 6.523, 15.578], [2.988, 6.696, 11.653], [9.288, 9.529, 11.122], [4.207, 8.561, 10.225], [1.445, 0.136, 11.824], [8.066, 5.465, 8.566], [4.893, 3.694, 10.237], [8.443, 0.408, 11.262], [8.619, 6.443, 6.013], [5.19, 9.317, 7.9], [2.451, 5.576, 8.323], [8.099, 9.102, 5.679], [5.345, 3.683, 22.908], [3.876, 7.183, 24.295], [2.58, 1.936, 24.67], [3.947, 5.544, 20.905], [5.022, 8.933, 24.721], [6.676, 5.297, 20.851], [9.571, 2.326, 20.706], [7.875, 3.684, 22.718], [9.388, 9.417, 17.145], [6.462, 5.433, 23.199], [1.211, 1.936, 23.195], [1.879, 1.958, 20.888], [9.21, 5.41, 20.872], [1.463, 8.955, 21.136], [1.212, 8.935, 23.193], [0.038, 5.582, 19.35], [10.273, 1.933, 24.722], [2.727, -0.021, 20.677], [4.495, 0.453, 19.787], [2.581, 8.938, 24.668], [2.579, 5.439, 24.669], [3.875, 0.183, 24.298], [8.123, 3.647, 20.518], [3.968, 8.846, 20.834], [2.78, 3.886, 20.508], [9.202, 8.895, 20.677], [2.669, 5.679, 15.79], [5.598, 1.793, 14.72], [5.309, 8.939, 19.283], [2.625, 7.185, 22.711], [9.287, 7.146, 18.938], [5.02, 5.432, 24.721], [3.06, 0.599, 15.681], [7.83, 5.436, 24.674], [6.84, 0.019, 18.951], [8.494, 0.803, 17.291], [0.095, 3.686, 22.909], [6.692, 8.996, 21.062], [0.096, 7.185, 22.908], [10.274, 8.935, 24.721], [9.126, 7.184, 24.301], [4.664, 3.166, 20.074], [6.809, 1.886, 21.044], [5.224, 5.645, 19.303], [6.091, 4.443, 17.903], [-0.067, 8.881, 18.897], [3.874, 3.682, 24.299], [7.876, 0.185, 22.716], [1.206, 7.227, 19.368], [7.832, 1.937, 24.676], [7.877, 7.184, 22.716], [0.414, 1.786, 19.288], [1.416, 5.356, 21.014], [6.463, 1.935, 23.201], [4.034, 7.264, 18.944], [6.53, 7.274, 19.177], [0.928, -0.195, 15.098], [2.625, 0.185, 22.712], [5.347, 0.185, 22.908], [9.128, 0.183, 24.299], [0.097, 0.185, 22.904], [1.21, 5.436, 23.195], [2.744, 7.223, 20.604], [5.022, 1.934, 24.725], [6.463, 8.934, 23.198], [8.024, 0.062, 20.643], [5.349, 7.184, 22.907], [9.125, 3.684, 24.302], [7.831, 8.937, 24.673], [8.028, 7.167, 20.542], [2.623, 3.685, 22.714], [10.272, 5.435, 24.723], [7.4, 4.434, 13.307], [4.684, 9.393, 17.359], [9.416, 0.353, 19.172], [7.727, 4.268, 17.085], [7.272, 7.74, 14.6], [8.036, 2.611, 16.169], [7.992, 6.168, 16.8], [5.671, 1.857, 19.211], [4.927, 9.442, 14.804], [9.028, 0.459, 15.168], [3.432, 4.682, 18.479], [-0.109, 7.79, 14.942], [4.464, 8.208, 16.037], [1.965, 2.9, 16.137], [1.214, 3.695, 18.952], [7.482, 1.325, 14.354], [6.218, 8.785, 13.637], [2.195, 4.452, 17.076], [1.48, 0.05, 19.093], [4.864, 1.843, 17.506], [0.07, 1.548, 17.259], [1.279, 7.164, 15.979], [7.066, 4.945, 15.026], [8.992, 4.334, 18.556], [7.491, 2.45, 18.694], [2.575, 9.802, 14.48], [1.209, 8.378, 17.282], [9.912, 9.447, 15.419], [7.061, 10.3, 13.393], [0.634, 5.624, 17.2], [4.99, 0.615, 16.031], [5.448, 6.814, 16.192], [8.083, 2.789, 13.429], [1.373, 1.246, 16.047], [2.819, 8.187, 15.27], [6.85, 0.234, 16.28]]}, "run_times": ["melt and quench of 2 cells with the learned potential PET-MAD, 64 runs (180 atoms): 3,320 to 6,117 s each on 4 vCPUs (AMD EPYC, Intel Xeon).", "r²SCAN relaxation, 128 runs (180 atoms): 128 to 906 s each on 16 vCPUs (AMD EPYC, Intel Xeon).", "HSE06 single point, 4 runs (180 atoms): 454 to 671 s each on 16 vCPUs (AMD EPYC)."]}